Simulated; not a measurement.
{"formula": "ZnZr2F11", "space_group": "C2/c", "property": "Bader charges", "method": {"name": "r²SCAN, with Bader's analysis of the density", "program": "our DFT code", "known_error": "In our tests on over 100 crystals, our DFT code's and VASP's mean charges of an element differed by 0.01 e in the median, and by about 0.3 e at most, in perchlorates, where our DFT code's match a calculation with all the electrons."}, "notes": ["Sites are numbered by element in the order of the structure's list, and are given only where an element's atoms differ by 0.05 e or more.", "A Bader charge is not an oxidation state: in a salt it's usually smaller, and in an alloy it also counts how the atoms share the space.", "Our own script averages the atoms' charges, and gives any maximum of the density on a bond between two like atoms of a non-metal or metalloid to those atoms.", "The remaining notes are on the crystal's structure and ground state.", "Where the moments lie on non-metals, the gap in r²SCAN can be far narrower than a hybrid functional's.", "r²SCAN can choose the wrong magnetic order, or give one to a crystal that really has none."], "caution": "The crystal's structure or ground state is in some doubt; see the notes after the results.", "values": {"mean_charges_e": {"Zn": 1.57, "Zr": 2.91, "F": -0.67}, "charges_of_unlike_sites_e": {"F1": -0.48, "F2": -0.74, "F3": -0.73, "F4": -0.5, "F5": -0.74, "F6": -0.74}, "mean_basin_volumes_Å3": {"Zn": 8.5, "Zr": 9.7, "F": 14.7}}, "structure": {"cell": {"a": 12.996, "b": 8.097, "c": 9.438, "beta": 130.07}, "sites": [["Zn", "4e", 0, 0.1254, 0.25], ["Zr", "8f", 0.2421, 0.3551, 0.2123], ["F", "4c", 0.25, 0.25, 0], ["F", "8f", 0.0812, 0.0596, 0.7024], ["F", "8f", 0.0801, 0.2868, 0.1834], ["F", "8f", 0.1041, 0.4208, 0.9441], ["F", "8f", 0.1694, 0.1215, 0.5165], ["F", "8f", 0.2063, 0.3907, 0.7223]], "relaxed_in": "r²SCAN", "starting_structure": "a calculated one from the Alexandria database"}, "ground_state": {"method": "r²SCAN", "program": "our DFT code", "energy_above_hull_meV_per_atom": 80, "magnetic_order": "ferromagnetic", "kind_of_order_is_decided_in_this_method": false}, "notes_on_the_results": {"notes": ["The remaining notes are on the crystal's structure and ground state.", "The magnetic order is undecided, since the lowest states are too close to rank with confidence."]}, "run_times": {"this_property": ["Our DFT code, r²SCAN single point with Bader charges (28 atoms, 100 k-points, spin-polarised): 48 s on 16 vCPUs (AMD EPYC)."]}}